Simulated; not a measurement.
{"what": "the Si 2p and O 1s XPS lines at a defect", "defect": "a vacancy of O", "place": "6.2 Å into the amorphous SiO₂ from interface 2, monoclinic HfO₂(001) over amorphous SiO₂", "stack": "monoclinic HfO₂(001) on amorphous SiO₂", "series": ["XPS lines: the O vacancy in a stack of monoclinic HfO₂(001) on amorphous SiO₂, by its depth at interface 2, monoclinic HfO₂(001) over amorphous SiO₂"], "model": "The clean cell has 267 atoms and is 11.5 × 11.6 Å in the plane. It repeats 13 Å of monoclinic HfO₂ and 14 Å of amorphous SiO₂, with no vacuum. The periodic stack has 13 Å of monoclinic HfO₂(001), at its own lattice, and 14 Å of amorphous SiO₂, with two abrupt interfaces and no hydrogen. The glass was melted and quenched between the crystal's faces, with springs to keep the crystal whole, on the learned potential NEP89, and then annealed on the learned potential PET-MAD, while a restraint kept the layers from polarising along the normal. This one was chosen from 8 that r²SCAN relaxed, by their energies, gaps, built-in fields and odd coordinations. r²SCAN aged it by keeping whichever of 377 local disturbances lowered it, and relaxed its atoms and its period. It is one model of many possible local structures.", "method": "XPS binding energies by ΔSCF in VASP 6.6.1, with plane waves to 420 eV and PAW potentials, in the screened hybrid HSE06, the meta-GGA r²SCAN and the GGA PBEsol, each self-consistent. A binding energy is the total energy with one core electron taken from one atom, less the ground state's, with the atoms held. The valence electrons relax about the hole. The hole is spherical and has no spin, and the other core electrons are frozen, so there are no multiplets, spin–orbit splittings, satellites or widths. The structures were relaxed beforehand in our DFT code's HSE06. The runs have the one k-point (¼, ¼, ¼). The electron leaves the cell, and the hole's periodic images are removed by this study's own solution of Komsa and Pasquarello's model, with the layers' calculated optical permittivities. That leaves a lone hole at its nearest interface, with the thick layer on each side going on for ever, and with any layer of under 8.5 Å between them as it is. No layer has free carriers. The defect has the lowest form that a search found near its site, from starts that were built by rule or proposed by learned potentials. It's named as it was built, and its bonds show what it became. Only a few of the added and near atoms have a hole. Most near ones were picked for a bond to an added atom or for the largest change of their potential in our DFT code, so they aren't typical. Each charge has the spin that a search for lower electronic states found in our DFT code, and keeps it with the hole. Of the charges that stayed at the defect, those given are up to three that HSE06 has lowest as the Fermi level crosses the gap of monoclinic HfO₂, with the one at its top, and the neutral one of a bare O vacancy. None under −4 was tried, and those over +4 only for some impurities and added protons. The defect's own images are removed by that model too, with static permittivities, and its cell is lined up with the clean stack at the far atoms. The PAW files are Hf_sv_GW, O and Si_GW. VASP's warning from BRMIX comes once, as a charged cell's run starts from neutral atoms' densities, and is harmless there. Where mixing didn't settle, a run went on by direct minimisation, and any error from FEXCP is that first try's.", "known_errors": "Against measurements, this study's HSE06 values (r²SCAN's at metals) were off on average by 0.32 eV (28.4%) in 55 shifts of atoms at interfaces or defects (with the right sign in 50 of the 51 of 0.3 eV or more), 0.33 eV (12.1%) in 16 shifts between layers (with the right sign in 16 of the 16 of 0.3 eV or more) and 0.42 eV (42% of a typical shift of 1 eV) in 38 lines counted from another element's or from a metal's Fermi level. Our marks are 25% with nine right signs in ten for each of the first two groups, and 0.5 eV for the third. By those, the first misses. Without GeO₂'s values, whose miss led us to change Ge's PAW file, the first group was 0.29 eV (26.6%) off, and the first misses. 49 more measured values have no calculated one. A measured peak's assignment to a bonding is itself often inferred, and some were measured on another shell, as Ga's and Ge's 3d. Of the shifts in the first two groups, Si's 36 were 0.20 eV (10.8%) off; O's 12 were 0.50 eV (32.1%) off. As a test of the frozen core, HSE06's shifts between gas molecules were set against all-electron ΔSCF in PySCF: Si 2p was, on average over 5 shifts, 0.26 eV (12%) too large; O 1s was, on average over 15 shifts, 0.02 eV (1%) off. In r²SCAN, a cell of twice the area moved six shifts in three clean stacks by up to 0.04 eV (4% of a shift of 1 eV), and a 4 × 4 mesh of k-points by up to 0.01. A shift between two layers includes this model's interface dipole. Its error can only be judged from the band offsets, which have the functional's own error too. In our DFT code's HSE06 its barrier for holes from monoclinic HfO₂ into amorphous SiO₂, as a mean over its interfaces, is 0.44 eV (43%) under the median of 2 laboratories' measurements. Over this study's defects the size checks average 0.02, 0.03 and 0.07 eV at charges 0, ±1 and ±2 (about 9, 3 and 6% of the initial-state changes), though far-reaching forms have none. At ±3 and ±4, where few have one, the correction for the defect's images averages 0.4 eV (25%). No higher charge has one, so those are the least sure. ", "notes": ["With the defect in charge +2, O216 lies 1.7 Å from its own site in the clean stack; 4 bonds beyond the defect's own atoms have formed or broken, so the changes include a rearrangement of the stack.", "No value is given where the hole pulls an empty level under the filled ones, and draws electrons into it, which sudden photoemission need not do. That is so in r²SCAN and PBEsol for Si158 in charge +2."], "conventions": "A shift is positive where the binding energy is higher, and counts from a layer's mean line in the clean stack: Si 2p from that of the amorphous SiO₂ and O 1s from that of the monoclinic HfO₂. A mean line is that of the layer's regular inner atoms, with their mean initial state and the mean screening of up to three of them. A shift's initial-state part is that of the core's Kohn–Sham level in the ground state, and its final-state part is the rest, which comes from how the hole is screened. Each binding energy is calculated as a difference from the same line in a gas, and put on an absolute scale by the measured Si 2p at 107.3 eV in SiH₄ (as given in Ozaki, arXiv:1607.05544, 2016) and O 1s at 539.9 eV in H₂O (as given in Huang, J. Chem. Theory Comput., 20, 7990, 2024). A shift uses no measured value. The valence edge of monoclinic HfO₂ is its bulk's, at the layer's middle in the clean stack, in each functional's own bands, and a crystal's includes spin–orbit coupling. Its distance from this cell's last filled level is our DFT code's, with r²SCAN's for PBEsol. A measurement from the Fermi level is higher by that level's height over the edge. An IAO charge is an atom's charge in our DFT code's intrinsic atomic orbitals, in HSE06, without the hole. Atoms keep their numbers in the clean stack. A depth counts from the plane that divides two layers, which an interface's own atoms can lie on either side of. Interface 1 is monoclinic HfO₂(001) under amorphous SiO₂. Interface 2 is monoclinic HfO₂(001) over amorphous SiO₂. Added atoms follow the last. A change is an atom's binding energy with the defect, less its own in the clean stack. Places in Å count from the defect's centre, with z across the layers. In the model of the images the defect is three Gaussian charges of either sign, at that centre and 4 Å above and below it, which add up to its own and are fitted to the far atoms' levels. A size check is what a cell of twice the area, relaxed again, would add to a line's initial-state part, going by the potential at that atom in our DFT code's HSE06. The values don't include it.", "mean_lines_of_the_clean_stack": [{"line": "O 1s", "layer": "monoclinic HfO₂", "inner_atoms": 50, "of_which_a_hole_counts_in_the_mean": 3, "shift_eV": "the zero", "O 1s binding energy from the valence edge of monoclinic HfO₂, eV": {"HSE06": 527.41, "r²SCAN": 528.12, "PBEsol": 528.53}, "standard_deviation_of_their_initial_state_shifts_in_PBEsol_eV": 0.21, "slope_of_the_layer's_initial_state_shifts_along_z_in_PBEsol_eV_per_nm": 0.04, "part of the line that is screening by the other layers, in the continuum model, eV": 0.05}, {"line": "Si 2p", "layer": "amorphous SiO₂", "inner_atoms": 20, "of_which_a_hole_counts_in_the_mean": 3, "shift_eV": "the zero", "Si 2p binding energy from the valence edge of monoclinic HfO₂, eV": {"HSE06": 100.25, "r²SCAN": 100.96, "PBEsol": 101.05}, "standard_deviation_of_their_initial_state_shifts_in_PBEsol_eV": 0.18, "slope_of_the_layer's_initial_state_shifts_along_z_in_PBEsol_eV_per_nm": 0.07, "part of the line that is screening by the other layers, in the continuum model, eV": -0.1}, {"line": "O 1s", "layer": "amorphous SiO₂", "inner_atoms": 38, "of_which_a_hole_counts_in_the_mean": 3, "shift_eV": {"HSE06": 1.82, "r²SCAN": 1.88, "PBEsol": 1.8}, "O 1s binding energy from the valence edge of monoclinic HfO₂, eV": {"HSE06": 529.23, "r²SCAN": 530.0, "PBEsol": 530.33}, "standard_deviation_of_their_initial_state_shifts_in_PBEsol_eV": 0.17, "slope_of_the_layer's_initial_state_shifts_along_z_in_PBEsol_eV_per_nm": 0.07, "part of the line that is screening by the other layers, in the continuum model, eV": -0.1}], "the_same_atoms_in_the_clean_stack": [{"atom": "Si158", "place": "6.1 Å into the amorphous SiO₂ from interface 2", "bonds_angstrom": {"O254": 1.598, "O228": 1.623, "O220": 1.624, "O247": 1.628}, "iao_charge": 1.85, "Si 2p shift, eV": {"HSE06": -0.11, "r²SCAN": -0.11, "PBEsol": -0.11}, "parts_of_PBEsol's_shift_eV": {"initial_state": -0.07, "final_state": -0.04}}, {"atom": "Si174", "place": "5.0 Å into the amorphous SiO₂ from interface 2", "bonds_angstrom": {"O247": 1.63, "O263": 1.634, "O190": 1.637, "O195": 1.64}, "iao_charge": 1.83, "Si 2p shift, eV": {"HSE06": 0.17, "r²SCAN": 0.15, "PBEsol": 0.15}, "parts_of_PBEsol's_shift_eV": {"initial_state": 0.23, "final_state": -0.08}}, {"atom": "O216", "place": "2.0 Å into the amorphous SiO₂ from interface 2", "bonds_angstrom": {"Si187": 1.623, "Si164": 1.65}, "bond_angles_degrees": [109], "iao_charge": -0.91, "O 1s shift, eV": {"HSE06": 1.6, "r²SCAN": 1.63, "PBEsol": 1.51}, "parts_of_PBEsol's_shift_eV": {"initial_state": 0.21, "final_state": 1.3}}], "with_the_defect": [{"charge": "+2", "net_spin_moment_mu_B": 0, "Fermi levels at which our DFT code's HSE06 has it lowest of the charges that stayed at the defect, in eV over the valence edge of monoclinic HfO₂ where that layer comes nearest, in a gap of 5.68 eV": [0.0, 2.58], "place": "6.2 Å into the amorphous SiO₂ from interface 2", "new_bonds_angstrom": {"Si174–O216": 1.62, "Si187–O234": 1.6}, "broken_bonds_angstrom": {"Hf3–O234": 3.14, "Hf8–O234": 3.48, "Si187–O216": 3.31}, "atoms_with_a_hole": [{"atom": "Si158", "which": "2.1 Å from the defect's centre", "place": "6.0 Å into the amorphous SiO₂ from interface 2", "bonds_angstrom": {"O254": 1.547, "O220": 1.549, "O228": 1.552}, "bond_angles_degrees": [117, 122, 122], "iao_charge": 1.94, "Si 2p shift, eV": {"HSE06": 2.76}, "change_eV": {"HSE06": 2.87}, "size_check_eV": 0.08}, {"atom": "Si174", "which": "2.7 Å from the defect's centre", "place": "4.4 Å into the amorphous SiO₂ from interface 2", "bonds_angstrom": {"O216": 1.62, "O190": 1.625, "O263": 1.634, "O195": 1.657}, "iao_charge": 1.84, "Si 2p shift, eV": {"HSE06": 1.26, "r²SCAN": 1.24, "PBEsol": 1.18}, "parts_of_PBEsol's_shift_eV": {"initial_state": 1.33, "final_state": -0.15}, "change_eV": {"HSE06": 1.1, "r²SCAN": 1.08, "PBEsol": 1.03}, "parts_of_PBEsol's_change_eV": {"initial_state": 1.1, "final_state": -0.07}, "size_check_eV": 0.04}, {"atom": "O216", "which": "4.3 Å from the defect's centre", "place": "3.6 Å into the amorphous SiO₂ from interface 2", "bonds_angstrom": {"Si174": 1.62, "Si164": 1.628}, "bond_angles_degrees": [146], "iao_charge": -0.92, "O 1s shift, eV": {"HSE06": 2.54, "r²SCAN": 2.59, "PBEsol": 2.45}, "parts_of_PBEsol's_shift_eV": {"initial_state": 0.98, "final_state": 1.47}, "change_eV": {"HSE06": 0.94, "r²SCAN": 0.96, "PBEsol": 0.94}, "parts_of_PBEsol's_change_eV": {"initial_state": 0.77, "final_state": 0.17}, "size_check_eV": 0.07}], "near_atoms_angstrom": {"Si158": [-1.47, -1.53, 0.16], "O220": [-0.95, -1.33, 1.61], "O190": [-0.4, 2.35, 0.72], "O254": [-0.67, -2.49, -0.75], "Si174": [0.78, 1.92, 1.75], "O263": [2.17, 1.42, 1.05], "O195": [0.13, 0.74, 2.71], "O228": [-2.72, -0.76, -0.37], "O213": [-2.33, 1.71, -0.91], "Si162": [-1.27, 2.87, -0.57], "Si177": [-0.85, -0.52, 3.05], "Si170": [-3.25, 0.48, -1.37], "O235": [-0.24, 3.16, -1.78], "O136": [1.67, 1.74, -2.88], "O215": [0.63, -0.55, -3.75], "Si183": [3.2, 2.27, 0.1], "O225": [2.21, 3.17, -0.79], "O216": [1.25, 3.24, 2.56]}, "PBEsol's initial-state changes of the near atoms' lines, with no hole, eV": {"Si158 2p": 2.76, "O220 1s": 2.54, "O190 1s": 1.09, "O254 1s": 2.45, "Si174 2p": 1.1, "O263 1s": 0.66, "O195 1s": 1.28, "O228 1s": 2.45, "O213 1s": 1.21, "Si162 2p": 1.06, "Si177 2p": 1.54, "Si170 2p": 1.35, "O235 1s": 0.84, "O136 1s": 0.68, "O215 1s": 0.71, "Si183 2p": 0.5, "O225 1s": 0.61}}, {"charge": "0", "net_spin_moment_mu_B": 0, "Fermi levels at which our DFT code's HSE06 has it lowest of the charges that stayed at the defect, in eV over the valence edge of monoclinic HfO₂ where that layer comes nearest, in a gap of 5.68 eV": [2.59, 5.68], "place": "6.2 Å into the amorphous SiO₂ from interface 2", "new_bonds_angstrom": {"Si158–Si174": 2.42}, "atoms_with_a_hole": [{"atom": "Si158", "which": "1.4 Å from the defect's centre", "place": "6.1 Å into the amorphous SiO₂ from interface 2", "bonds_angstrom": {"O254": 1.62, "O228": 1.636, "O220": 1.642, "Si174": 2.417}, "iao_charge": 1.38, "Si 2p shift, eV": {"HSE06": -0.81, "r²SCAN": -0.86, "PBEsol": -0.76}, "parts_of_PBEsol's_shift_eV": {"initial_state": -0.26, "final_state": -0.5}, "change_eV": {"HSE06": -0.7, "r²SCAN": -0.75, "PBEsol": -0.65}, "parts_of_PBEsol's_change_eV": {"initial_state": -0.19, "final_state": -0.46}, "size_check_eV": -0.01}, {"atom": "Si174", "which": "1.4 Å from the defect's centre", "place": "5.2 Å into the amorphous SiO₂ from interface 2", "bonds_angstrom": {"O190": 1.647, "O263": 1.652, "O195": 1.659, "Si158": 2.417}, "iao_charge": 1.38, "Si 2p shift, eV": {"HSE06": -0.51, "r²SCAN": -0.57, "PBEsol": -0.49}, "parts_of_PBEsol's_shift_eV": {"initial_state": 0.03, "final_state": -0.52}, "change_eV": {"HSE06": -0.68, "r²SCAN": -0.73, "PBEsol": -0.63}, "parts_of_PBEsol's_change_eV": {"initial_state": -0.2, "final_state": -0.43}, "size_check_eV": 0.0}, {"atom": "O216", "which": "5.3 Å from the defect's centre", "place": "2.0 Å into the amorphous SiO₂ from interface 2", "bonds_angstrom": {"Si187": 1.623, "Si164": 1.65}, "bond_angles_degrees": [109], "iao_charge": -0.91, "O 1s shift, eV": {"HSE06": 1.58, "r²SCAN": 1.61, "PBEsol": 1.49}, "parts_of_PBEsol's_shift_eV": {"initial_state": 0.18, "final_state": 1.31}, "change_eV": {"HSE06": -0.02, "r²SCAN": -0.02, "PBEsol": -0.02}, "parts_of_PBEsol's_change_eV": {"initial_state": -0.03, "final_state": 0.01}, "size_check_eV": 0.0}], "near_atoms_angstrom": {"Si174": [0.26, 0.9, 1.0], "Si158": [-0.98, -0.97, 0.11], "O254": [-0.38, -2.12, -0.86], "O190": [-0.57, 2.26, 0.57], "O263": [1.88, 1.21, 0.9], "O228": [-2.42, -0.46, -0.48], "O195": [-0.14, 0.46, 2.55], "O220": [-1.28, -1.65, 1.58], "Si177": [-1.09, -0.82, 2.96], "Si162": [-1.31, 2.96, -0.71], "O213": [-2.55, 2.04, -1.18], "Si170": [-3.21, 0.59, -1.42], "O235": [-0.2, 3.13, -1.87], "Si183": [3.04, 2.15, 0.2], "O136": [1.74, 1.75, -2.92], "O215": [0.61, -0.51, -3.79], "O225": [2.23, 3.15, -0.76], "O216": [1.83, 2.85, 4.14]}, "PBEsol's initial-state changes of the near atoms' lines, with no hole, eV": {"Si174 2p": -0.2, "Si158 2p": -0.19, "O254 1s": 0.11, "O190 1s": 0.07, "O263 1s": 0.04, "O228 1s": 0.04, "O195 1s": -0.07, "O220 1s": -0.07, "Si177 2p": -0.09, "Si162 2p": -0.02, "O213 1s": 0.02, "Si170 2p": -0.01, "O235 1s": -0.03, "Si183 2p": 0.05, "O136 1s": 0.06, "O215 1s": 0.05, "O225 1s": 0.0}}], "agreement_of_the_functionals_on_the_changes": {"margin": 0.1, "all methods": {"on_each_atom's_sign": {"agree": 4, "disagree": 0, "too_close_to_tell": 1}, "on_each_pair's_order": {"agree": 8, "disagree": 0, "too_close_to_tell": 2}}, "r²SCAN against HSE06": {"on_each_atom's_sign": {"agree": 4, "disagree": 0, "too_close_to_tell": 1}, "on_each_pair's_order": {"agree": 9, "disagree": 0, "too_close_to_tell": 1}, "mean_difference": -0.02, "mean_absolute_difference_as_percent_of_the_mean_size": 4.1, "mean_absolute_difference_in_changes_between_atoms_as_percent_of_their_mean_size": 3.6}, "PBEsol against HSE06": {"on_each_atom's_sign": {"agree": 4, "disagree": 0, "too_close_to_tell": 1}, "on_each_pair's_order": {"agree": 8, "disagree": 0, "too_close_to_tell": 2}, "mean_difference": 0.006, "mean_absolute_difference_as_percent_of_the_mean_size": 4.9, "mean_absolute_difference_in_changes_between_atoms_as_percent_of_their_mean_size": 5.6}}, "median minutes for one hole on 32 CPUs, with each functional starting from the last one's orbitals": {"PBEsol": 7.4, "r²SCAN": 8.3, "HSE06": 41.8}, "run_times": ["single points of the ground state in VASP, in PBEsol, then r²SCAN, then HSE06, 3 runs (266 to 267 atoms): 3,805 to 6,465 s each on 32 vCPUs (AMD EPYC).", "single points with a core hole in VASP, in PBEsol, then r²SCAN, then HSE06, 18 runs (266 to 267 atoms): 2,361 to 10,640 s each on 32 vCPUs (AMD EPYC, Intel Xeon).", "single points with a core hole in VASP, in PBEsol, then r²SCAN (266 atoms): 3,976 s on 32 vCPUs (AMD EPYC)."]}